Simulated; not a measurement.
{"formula": "Sr5Pt2", "space_group": "C2/c", "property": "plasma frequency and Fermi velocity", "method": {"name": "r²SCAN", "program": "The DFT code and BoltzTraP2 26.3.1", "known_error": "In our tests on 28 metals, its plasma frequencies missed the measured ones by 13% in the median and were mostly too high, most of all in the magnets Fe and FeSn, at 1.7 and 2.6 times the measured."}, "notes": ["BoltzTraP2 interpolated the bands from 922 irreducible k-points. The sums over the Fermi surface are at 300 K, without spin–orbit coupling. The plasma frequency is Drude's, unscreened. All electrons are taken to have one mean free path λ, which isn't calculated. Correlations that make electrons heavier are left out."], "values": {"plasma_frequency_eV": 2.06, "rms_fermi_velocity_1e5_m_per_s": 3.23, "resistivity_times_mean_free_path_1e-16_ohm_m2": 39.8, "lowest_plasma_frequency_eV": 1.72, "highest_plasma_frequency_eV": 2.26, "resistivity_times_mean_free_path_along_best_axis_1e-16_ohm_m2": 33.9, "resistivity_times_mean_free_path_along_worst_axis_1e-16_ohm_m2": 52.7}, "structure": {"cell": {"a": 17.385, "b": 7.159, "c": 8.051, "beta": 97.03}, "sites": [["Sr", "4e", 0, 0.0647, 0.25], ["Sr", "8f", 0.091, 0.4039, 0.9131], ["Sr", "8f", 0.2143, 0.0766, 0.3234], ["Pt", "8f", 0.1118, 0.2134, 0.585]], "relaxed_in": "r²SCAN", "starting_structure": "a calculated one from the Open Quantum Materials Database"}, "ground_state": {"method": "r²SCAN", "program": "dft", "energy_above_hull_meV_per_atom": 7, "magnetic_order": "none"}, "notes_on_the_results": {"notes": ["The plasma frequency is 2.26 eV at 23° from the normal to the ab plane, 2.15 along b and 1.72 along [10−1], with a root mean square of 2.06. On their own k-mesh, these sums have 0.55 states per eV and atom at the Fermi level.", "The resistivity times λ is 33.9 × 10⁻¹⁶ Ω m² at 21° from the normal to the ab plane, 37.3 along b and 52.7 at 3° from [10−1], with a harmonic mean of 39.8."]}, "run_times": {"this_property": ["r²SCAN single point with band energies, 7 runs (14 atoms, 100 k-points): from 17 s (bands at 50 k-points) to 66 s (bands at 922 k-points) on 16 vCPUs (AMD EPYC), summing to 4.8 min.", "BoltzTraP2, band interpolation and Boltzmann transport, 4 runs (14 atoms, 7 bands): from 3 s (50 irreducible k-points) to 6 s (922 irreducible k-points) on 4 vCPUs (AMD EPYC), summing to 15 s.", "Together these used 77 vCPU-minutes."]}}